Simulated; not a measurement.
{"formula": "C12H14FeN2O2S2", "space_group": "P-1", "property": "orbital make-up of the electronic states", "method": {"name": "r²SCAN+rVV10, with Löwdin's projections of the states", "program": "our DFT code", "known_error": "In our tests on 61 crystals, our DFT code and VASP agreed within 0.05 eV on a centre and 1 point on a share nine times in ten, but another choice of orbitals often changes a share by 10 to 60% of itself, and typically moves a centre by 0.1 eV, or by 0.3 for an early metal's d and 0.7 for a metal's p."}, "notes": ["Our DFT code projects the states on free atoms' orbitals, made orthogonal by Löwdin's method, and our own script averages over energy, so counts and shares are approximate.", "A shell's centre is the mean energy of the middle 80% of its filled states, over all its element's atoms, and its marks are the means around their 10% and 90% points. Its count includes its share of the bonds, so a formally empty shell has one too.", "Energies are from the valence-band top, and states are counted down to −12 eV. A shell may have gaps between its marks, so its centre is a mean and needn't be a level. Weight in a distant band can pull a mark far out, and the centre too.", "The shares of the highest filled and the lowest empty state are means over any states that are degenerate with them. Those within 0.3 eV can differ, since a flatter band nearby can outweigh that state.", "The rest of the states lies in shells that aren't named, such as most elements' outer s, or in no orbital, as between the atoms. Most metals' empty p shells aren't projected on, so their neighbours' counts and shares take in part of that weight.", "The remaining notes are on the crystal's structure and ground state.", "In a crystal of molecules, the gap in r²SCAN+rVV10 was typically 35 to 45% narrower than by G₀W₀ in our tests."], "caution": "Some of these results are doubtful; see the notes after them.", "values": {"filled_shells": {"N 2p": {"electrons_per_atom": 3.2, "centre_eV": -5.99, "lower_mark_eV": -9.8, "upper_mark_eV": -3.5}, "H 1s": {"electrons_per_atom": 0.7, "centre_eV": -6.57, "lower_mark_eV": -10.2, "upper_mark_eV": -3.8}, "Fe 3d": {"electrons_per_atom": 6.7, "centre_eV": -2.51, "lower_mark_eV": -6.6, "upper_mark_eV": -0.7}, "C 2p": {"electrons_per_atom": 2.6, "centre_eV": -6.36, "lower_mark_eV": -9.6, "upper_mark_eV": -3.1}, "O 2p": {"electrons_per_atom": 4.4, "centre_eV": -7.48, "lower_mark_eV": -10.1, "upper_mark_eV": -4.5}, "S 3p": {"electrons_per_atom": 4.4, "centre_eV": -2.17, "lower_mark_eV": -5.4, "upper_mark_eV": -0.2}}, "shares_within_0.3_eV_of_the_valence_band_top_percent": {"S 3p": 62, "Fe 3d": 30, "H 1s": 3, "C 2p": 2, "the rest": 2}, "shares_within_0.3_eV_of_the_conduction_band_bottom_percent": {"C 2p": 36, "Fe 3d": 27, "N 2p": 13, "S 3p": 8, "O 2p": 3, "H 1s": 2, "the rest": 11}, "shares_of_the_highest_filled_state_percent": {"S 3p": 62, "Fe 3d": 30, "C 2p": 3, "H 1s": 3, "the rest": 2}, "shares_of_the_lowest_empty_state_percent": {"C 2p": 49, "Fe 3d": 17, "N 2p": 16, "S 3p": 6, "O 2p": 2, "H 1s": 1, "the rest": 8}}, "structure": {"cell": {"a": 7.009, "b": 7.359, "c": 13.428, "alpha": 90.08, "beta": 95.41, "gamma": 109.66}, "sites": [["N", "2i", 0.1604, 0.0462, 0.172], ["N", "2i", 0.1783, 0.2672, 0.3351], ["H", "2i", 0.0217, 0.6925, -0.0064], ["H", "2i", -0.0054, 0.5237, 0.2258], ["H", "2i", 0.1011, 0.751, 0.7449], ["H", "2i", 0.0628, 0.467, 0.4], ["H", "2i", 0.1237, 0.9279, 0.656], ["H", "2i", 0.092, 0.1685, 0.4775], ["H", "2i", 0.1194, 0.8887, 0.3776], ["H", "2i", 0.2155, 0.7198, 0.2671], ["H", "2i", 0.2926, 0.9401, 0.4878], ["H", "2i", 0.3181, 0.3592, 0.9457], ["H", "2i", 0.3228, 0.9515, 0.0747], ["H", "2i", 0.3409, 0.1526, 0.8037], ["H", "2i", 0.3294, 0.5494, 0.3929], ["H", "2i", 0.3561, 0.2891, 0.4721], ["Fe", "2i", 0.3928, 0.2652, 0.2412], ["C", "2i", 0.0057, 0.7817, 0.0541], ["C", "2i", 0.0216, 0.9848, 0.7939], ["C", "2i", 0.028, 0.8498, 0.7126], ["C", "2i", 0.1732, 0.928, 0.0983], ["C", "2i", 0.1831, 0.2468, 0.9121], ["C", "2i", 0.155, 0.5634, 0.2544], ["C", "2i", 0.1966, 0.1304, 0.8338], ["C", "2i", 0.1824, 0.4694, 0.3522], ["C", "2i", 0.2197, 0.1848, 0.4328], ["C", "2i", 0.2555, -0.0032, 0.416], ["C", "2i", 0.4119, 0.5539, 0.6905], ["C", "2i", 0.4449, 0.7397, 0.8481], ["O", "2i", 0.2797, 0.4367, 0.6452], ["O", "2i", 0.3379, 0.7408, 0.908], ["S", "2i", 0.2934, 0.4992, 0.1589], ["S", "2i", 0.4719, 0.0418, 0.343]], "relaxed_in": "r²SCAN+rVV10", "starting_structure": "a measured one from the Crystallography Open Database"}, "ground_state": {"method": "r²SCAN+rVV10", "program": "our DFT code", "energy_above_hull_meV_per_atom": 211, "magnetic_order": "none"}, "notes_on_the_results": {"notes": ["What a shell has below the lowest energy that is counted, as in the 2s bands of N, O and F, is left out, so its count can be short. That limit may run through a band here, so the marks and centres of H 1s and O 2p may depend on it.", "The remaining notes are on the crystal's structure and ground state.", "Its volume ends 6% smaller than in the measured structure from which it began. The calculation leaves out thermal and zero-point expansion."]}, "run_times": {"this_property": ["Our DFT code, r²SCAN+rVV10 single point with density of states (66 atoms, 48 k-points, 360-point k-mesh for the density of states): 2.5 min on 16 vCPUs (AMD EPYC)."]}}